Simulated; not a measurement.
{"formula": "C8H16HgN6S2", "space_group": "C2/c", "property": "spin–orbit splittings at the band edges", "method": {"name": "r²SCAN with spin–orbit coupling", "program": "dft", "known_error": "In our tests on 11 semiconductors with no atom heavier than tellurium, r²SCAN's split-off energies were typically 5% under the measured ones (in Carrier and Wei, arXiv:cond-mat/0403409), while its gaps are usually too narrow, and its spin splittings have had only one test against measurement (Sakano et al., arXiv:1205.3005)."}, "notes": ["The bands, and so the gap, were made self-consistent with spin–orbit coupling, with no atom moved.", "The crystal has an inversion, which with time reversal keeps every level twofold, so no band's spins are split.", "The remaining notes are on the crystal's structure and ground state.", "In a crystal of molecules, the gap in r²SCAN+rVV10 was typically 35 to 45% narrower than by G₀W₀ in our tests."], "structure": {"cell": {"a": 18.158, "b": 7.309, "c": 13.881, "beta": 127.93}, "sites": [["Hg", "4e", 0, 0.2383, 0.25], ["C", "8f", 0.0822, 0.2918, 0.1976], ["C", "8f", 0.1288, 0.2207, 0.6569], ["C", "8f", 0.1597, 0.1008, 0.8437], ["C", "8f", 0.1809, 0.5002, 0.9907], ["N", "8f", 0.1014, 0.176, 0.7329], ["N", "8f", 0.1324, 0.3064, 0.1731], ["N", "8f", 0.2504, 0.4112, 0.1061], ["H", "8f", 0.032, 0.1616, 0.6913], ["H", "8f", 0.0665, 0.2638, 0.568], ["H", "8f", 0.1128, 0.4649, 0.9656], ["H", "8f", 0.1593, 0.1022, 0.645], ["H", "8f", 0.1848, 0.4534, 0.9194], ["H", "8f", 0.179, 0.3332, 0.6964], ["H", "8f", 0.1898, 0.3512, 0.4989], ["H", "8f", 0.2257, 0.3582, 0.1493], ["S", "8f", 0.1184, 0.0259, 0.9204]], "relaxed_in": "r²SCAN+rVV10", "starting_structure": "a measured one from the Crystallography Open Database"}, "values": {"r²SCAN_gap_without_the_coupling_eV": 3.9, "r²SCAN_gap_with_the_coupling_eV": 3.85, "valence_top_at": "Γ", "conduction_bottom_at": "Γ", "valence_spin_splitting_meV": 0, "valence_spin_splitting_coefficient_α_eV_Å": 0, "conduction_spin_splitting_meV": 0, "conduction_spin_splitting_coefficient_α_eV_Å": 0}, "ground_state": {"method": "r²SCAN+rVV10", "program": "dft", "energy_above_hull_meV_per_atom": 192, "magnetic_order": "none"}, "notes_on_the_results": {"notes": ["Without the coupling, the conduction edge at Γ has three levels within 257 meV. With it, the second pair of levels there lies 200 meV higher than the first, and the third 314 meV higher. The closest fit to one threefold level has a split-off energy of 153 meV. That doesn't count as a value, since without the coupling another level lies only 170 meV beyond them, and may be among those pairs.", "Without the coupling, the valence edge isn't a threefold level that lies clear of the other bands, so it gets no split-off energy.", "The remaining notes are on the crystal's structure and ground state.", "Its volume ends 6% smaller than in the measured structure from which it began. The calculation leaves out thermal and zero-point expansion."]}, "run_times": {"this_property": ["r²SCAN single point, 2 runs (66 atoms): 11 s (60 k-points) and 15 s (24 k-points) on 16 vCPUs.", "r²SCAN single point with band energies, 2 runs (66 atoms, 24 k-points): 19 s (bands at 5 k-points) and 66 s (bands at 50 k-points) on 16 vCPUs (Intel Xeon).", "r²SCAN+SOC single point with band energies (66 atoms, 24 k-points, with a search for the band edges over many further k-points): 54 s on 16 vCPUs (Intel Xeon).", "Together these used 44 vCPU-minutes."]}}